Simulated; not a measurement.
{"formula": "Ca3Mg4Zn4", "space_group": "Immm", "property": "relaxed structure and formation energy", "method": {"name": "r²SCAN", "program": "dft", "known_error": "On alloys and other crystals with few anions or none in our tests, it missed measured formation enthalpies by 0.05 eV per atom and volumes by 1.5% on average. Its competing phases and elements may have used any of our builds. Put on one zero, their energies agreed within 0.13 meV per atom in nine of ten, but about one magnetic run in fifty ended in another state."}, "notes": ["A learned potential took the relaxation's first steps, and DFT finished it. No distortion of lower symmetry was looked for, except any that an order of spins or orbitals brings, so the crystal may be unstable against one.", "The hull is built from a list of measured and predicted phases of these elements, in the same method. Most of those were relaxed by a learned potential and then loosely by DFT, which in a few left the potential's cell as it was.", "The states at the Fermi level are averaged over about 0.1 eV.", "A label such as Ca1 counts that element's sites, in the structure's order.", "The formation energy is relative to fcc Ca, hcp Mg and hcp Zn.", "Our list of phases has no other structure of this formula, so none was compared."], "structure": {"cell": {"a": 4.403, "b": 7.856, "c": 15.039}, "sites": [["Ca", "2a", 0, 0, 0], ["Ca", "4j", 0.5, 0, 0.3777], ["Mg", "8l", 0, 0.3077, 0.3263], ["Zn", "4h", 0, 0.1694, 0.5], ["Zn", "4i", 0, 0, 0.2241]], "relaxed_in": "r²SCAN", "before_relaxation": {"source": "a calculated one from the Alexandria database", "space_group": "Immm", "cell": {"a": 4.386, "b": 7.971, "c": 15.129}, "sites": [["Ca", "2a", 0, 0, 0], ["Ca", "4j", 0.5, 0, 0.3782], ["Mg", "8l", 0, 0.3087, 0.327], ["Zn", "4h", 0, 0.1748, 0.5], ["Zn", "4i", 0, 0, 0.2252]]}}, "values": {"formation_energy_eV_per_atom": -0.17, "energy_above_hull_meV_per_atom": 44, "cohesive_energy_eV_per_atom": 1.9, "band_gap_eV": 0.0, "states_at_fermi_level_per_eV_per_atom": 0.61, "unenhanced_sommerfeld_coefficient_mJ_per_K2_per_mol_of_atoms": 1.43, "density_g_per_cm3": 3.06, "volume_Å3_per_atom": 23.65, "magnetic_order": "none", "dimensions_of_bonding": 3, "is_polar": false, "nearest_neighbours_Å": {"Zn–Zn": 2.66, "Mg–Zn": 2.78, "Ca–Zn": 3.16}, "neighbours": {"Ca1": "6 Zn (2 at 3.37 and 4 at 3.41 Å) and 8 Mg at 3.74 Å", "Ca2": "6 Zn (4 at 3.16 and 2 at 3.19 Å), 6 Mg (4 at 3.36 and 2 at 3.42 Å) and 1 Ca at 3.68 Å", "Mg": "4 Zn (2 at 2.78, 1 at 2.83 and 1 at 2.86 Å), 3 Mg (1 at 3.02 and 2 at 3.31 Å) and 5 Ca (2 at 3.36, 1 at 3.42 and 2 at 3.74 Å)", "Zn1": "1 Zn at 2.66 Å, 2 Mg at 2.83 Å and 6 Ca (4 at 3.16 and 2 at 3.41 Å)", "Zn2": "6 Mg (4 at 2.78 and 2 at 2.86 Å) and 3 Ca (2 at 3.19 and 1 at 3.37 Å)"}, "lowest_mixture_of_other_formulas": [{"formula": "CaMg2Zn", "space_group": "Cmcm", "share_of_atoms": 0.727, "formation_energy_eV_per_atom": -0.175, "structure_is_from": "OQMD"}, {"formula": "CaZn2", "space_group": "Imma", "share_of_atoms": 0.273, "formation_energy_eV_per_atom": -0.318, "structure_is_from": "the Materials Project"}], "energy_above_that_mixture_meV_per_atom": 44}, "notes_on_the_results": {"notes": ["No lower state came from starting with parallel spins. The first, coarse run had moments, which died in the relaxation."]}, "run_times": {"relaxation_and_ground_state": ["The learned potential PET-MAD, first guess at the structure, which DFT may not use (11 atoms): 10 s on 4 vCPUs (AMD EPYC).", "r²SCAN single point, 4 runs (11 atoms): from 7 s (135 k-points, light settings) to 16 s (135 k-points, spin-polarised, light settings) on 4 vCPUs (Intel Xeon), summing to 51 s.", "r²SCAN single point (11 atoms, 384 k-points): 10 s on 16 vCPUs (AMD EPYC).", "r²SCAN relaxation (11 atoms, 160 k-points, spin-polarised, 5 steps): 16 s on 16 vCPUs (AMD EPYC).", "r²SCAN single point with band energies (11 atoms, 192 k-points, bands at 175 k-points): 14 s on 16 vCPUs (AMD EPYC).", "Together these used 15 vCPU-minutes."]}}